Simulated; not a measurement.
{"property": "hyperfine couplings of a paramagnetic defect, as ESR and ENDOR would see them", "host": "β-Si₃N₄", "formula": "Si3N4", "defect": "Hg on a site of Si", "symbol": "Hg_Si", "charge": 0, "spin_S": "1", "method": "Every coupling is calculated by DFT, and not measured, in the plane-wave PAW program VASP 6.6.1 (a patched build), with the tensors as in Szász, Hornos, Marsman and Gali (Phys. Rev. B 88, 075202). Each is under its method's name: the screened hybrid HSE06; DD-PBE0, an unscreened hybrid with a share of 1/ε∞ = 0.248 of exact exchange (with ε∞ from r²SCAN in our DFT code); the meta-GGA r²SCAN; or the GGA PBEsol. With less exact exchange a trapped carrier tends to spread further. The cell has 168 sites, on r²SCAN's lattice from our DFT code, with the Γ point alone, a cutoff of 400 eV and the PAW files Hg, N and Si_GW. The starting structure and the spin came from an earlier search over sites, shapes and spins, in r²SCAN and HSE06 in our DFT code. HSE06 relaxed it at that spin, aiming at forces under 0.05 eV/Å. Each method was then made self-consistent at that one structure and spin, from HSE06's orbitals. The contact term includes VASP's perturbative term for the core's polarisation at N, which VASP finds with a GGA's potential in every method. It leaves out the frozen core's polarisation at Hg and Si. No zero-field splitting is given, since this method can't give one for spins on heavier atoms or on separate anions. The calculation is scalar-relativistic, with no spin–orbit coupling, and so has no g shift and no orbital term. It has no vibrations either. Nuclear spins, moments and abundances are from EasySpin's table, after Stone (IAEA INDC(NDS)-0658 and 0650).", "lab_check": "For nuclei other than transition-metal guests' own, the method passed its check against 73 measured couplings of 45 centres: HSE06's median error in a coupling's size was 7%, with 65 within 30%. DD-PBE0's was 7%, r²SCAN's 10% and PBEsol's 19%. HSE06's median error in 16 measured quadrupole couplings' sizes was 8%, and 58 of 71 centres had the point group of their source's model. Signs weren't checked, and many of the measured values were read from abstracts or from others' tables. Another 8 measured centres have no finished calculation.", "known_error": "In tests in HSE06 on a few centres, the largest coupling of the atom with the most spin changed by up to 7% in a cell twice as large (5 centres, in SiC, AlN, Si₃N₄ and HfO₂), by up to 3% with a higher cutoff and finer grids (9 centres), and by under 1% when relaxed further (10). In the first two of those tests, weaker couplings changed by up to 11% and 6%. All of those were at the Γ point. For five more centres in smaller cells of InGaZnO₄, In₂O₃ and ZnO, three of them at a mean-value point, the higher cutoff and finer grids changed none by over 4%. In narrower gaps the spin reaches further, and the errors are larger: for Se⁺ in Si, in PBEsol, 512 sites on a mesh changed the nearest Si's coupling by about 20%, and a weaker one by over a factor of two. Each PAW file was tested on a few small radicals or free ions, against all-electron X2C in PySCF in the same functional, with the coupling's operator by our own code. Each isotope below has VASP's error in a for the worst test with s-like spin, and for the worst with pure p or d spin, whose a comes from polarisation alone, where there was such a test. Those errors are percentages of the all-electron HSE06 value, and a positive one lies on the side away from zero. With p or d spin, much of r²SCAN's and PBEsol's difference from HSE06 in a is this error in the core's treatment, so b and the atoms' spins compare the functionals more fairly. The field gradients weren't tested in that way. Quadrupole couplings of B, Zn, Ga, Ge and In may be somewhat off. Searching 47 defects again, with three times the random moves, found a state that was over 0.1 eV lower at 5 of their 154 stable charges (3%), all in oxides.", "definitions": "Couplings are for H = S·A·I, with the state's whole spin S, and include the sign of the isotope's magnetic moment. The isotropic part a is the contact term. The axial part b is half of the dipolar principal value of largest size, so an axial tensor has a + 2b along its axis and a − b across it. At g = 2, 28.0 MHz splits a line by 1 mT. Vzz is the electric field gradient's principal value of largest size, and η is |Vxx − Vyy|/|Vzz|. In the methods other than HSE06, b and Vzz are from the principal values whose axes lie nearest to HSE06's. An atom's spin is the net spin, in electrons, of all the space that is nearer to it than to any other atom, so a vacancy's is shared among its neighbours. The parts by angular momentum are those within its PAW sphere, which misses much of a diffuse orbital and can take in some of a neighbour's. Places are in Å from the defect's middle. They and the axes are in the Cartesian frame of the primitive cell below. A small v is a vacancy.", "notes": ["Another state, with S = 0, was relaxed too, and in HSE06 lies 0.22 eV above this one.", "The a of Hg is rough here, as it leaves out the core's polarisation. VASP's term for that is 22% of it in HSE06, 22% of it in DD-PBE0, 32% of it in r²SCAN and 57% of it in PBEsol."], "structure_in_HSE06": {"in_words": "One Hg lies on a 4-fold site of Si, with 4 N at 2.04 to 2.16 Å.", "atoms_as_element_x_y_z_spin": ["Hg 0.00 0.00 0.00 0.12", "N -0.12 0.95 1.80 0.08", "N -0.12 0.95 -1.80 0.08", "N 1.61 -1.44 0.00 0.74", "N -1.54 -1.52 0.00 0.55"]}, "spin_on_all_atoms_by_element": {"HSE06": {"Hg": 0.12, "N": 1.86, "Si": 0.02}, "DD-PBE0": {"Hg": 0.12, "N": 1.86, "Si": 0.02}, "r²SCAN": {"Hg": 0.13, "N": 1.86, "Si": 0.01}, "PBEsol": {"Hg": 0.13, "N": 1.82, "Si": 0.04}}, "isotopes": {"¹⁹⁹Hg": {"I": "1/2", "γ/2π_MHz/T": 7.712, "natural_abundance_percent": 16.87, "tests_on_radicals": {"with s-like spin": {"all_electron_a_in_HSE06_MHz": 6331, "VASP's_error_percent": {"HSE06": 7, "r²SCAN": 8, "PBEsol": 13}}, "VASP's_error_in_b_in_HSE06_percent": 9}}, "¹⁴N": {"I": "1", "γ/2π_MHz/T": 3.078, "Q_barn": 0.02044, "natural_abundance_percent": 99.632, "tests_on_radicals": {"with s-like spin": {"all_electron_a_in_HSE06_MHz": 127, "VASP's_error_percent": {"HSE06": 2, "r²SCAN": 13, "PBEsol": 5}}, "with pure p spin": {"all_electron_a_in_HSE06_MHz": 26.2, "VASP's_error_percent": {"HSE06": 6, "r²SCAN": 67, "PBEsol": 22}}, "VASP's_error_in_b_in_HSE06_percent": 3}}, "²⁹Si": {"I": "1/2", "γ/2π_MHz/T": -8.465, "natural_abundance_percent": 4.6832, "tests_on_radicals": {"with s-like spin": {"all_electron_a_in_HSE06_MHz": -416, "VASP's_error_percent": {"HSE06": 1, "r²SCAN": -5, "PBEsol": 2}}, "with pure p spin": {"all_electron_a_in_HSE06_MHz": -145, "VASP's_error_percent": {"HSE06": 3, "r²SCAN": -15, "PBEsol": 8}}, "VASP's_error_in_b_in_HSE06_percent": -1}}}, "about_the_shells": "No symmetry was imposed on the runs. The approximate point group has those of the crystal's operations that keep the nearby atoms within 0.07 Å (0.2 Å in a flexible network, if its bonds match), and the main spins and their couplings within 15%, in HSE06 or on a mesh if one was run. Spins and tensors are averaged over it, since the supercell and its k-point often have less symmetry than the defect. Where they split like nuclei by more than that, the group found is too low. A shell is the nuclei of one element that lie about as far from the defect's middle and whose principal values match within about 5% of the largest, by symmetry or by chance. Its values are their mean, and its place, neighbours and axis are those of one of them. Only the defect's own atoms, those with the most spin and the most strongly coupled are given, and none that lies nearly as close to the defect's image in the next cell. The values are for one frozen structure, whose spin can be gathered on fewer atoms than ESR finds. A real centre that hops or tunnels between like distortions shows their average, and one on another of the host's sites may differ.", "approximate_point_group": "Cs", "shells": [{"nucleus": "¹⁹⁹Hg", "count": 1, "role": "the defect's own", "place_Å": "0.00 0.00 0.00", "from_the_nearest_atom_with_the_most_spin_Å": 2.16, "neighbours": "4 N at 2.04 to 2.16 Å", "spin_on_each_atom": {"HSE06": 0.119, "DD-PBE0": 0.119, "r²SCAN": 0.129, "PBEsol": 0.133}, "spin_in_its_sphere_in_HSE06": {"s": -0.015, "p": 0.015, "d": 0.115}, "isotropic_a_MHz": {"HSE06": -521, "DD-PBE0": -524, "r²SCAN": -378, "PBEsol": -202}, "axial_b_MHz": {"HSE06": 46.5, "DD-PBE0": 46.8, "r²SCAN": 41.7, "PBEsol": 36.5}, "principal_values_in_HSE06_MHz": [-587, -549, -428], "axis_of_b_in_HSE06": "0.73 0.68 0.00"}, {"nucleus": "¹⁴N", "count": 1, "role": "the one with the most spin in HSE06", "place_Å": "1.61 -1.44 0.00", "neighbours": "2 Si at 1.73 Å and 1 Hg at 2.16 Å", "spin_on_each_atom": {"HSE06": 0.738, "DD-PBE0": 0.74, "r²SCAN": 0.685, "PBEsol": 0.572}, "spin_in_its_sphere_in_HSE06": {"s": 0.019, "p": 0.492}, "isotropic_a_MHz": {"HSE06": 13.6, "DD-PBE0": 13.3, "r²SCAN": 23.4, "PBEsol": 8.84}, "core's_part_of_a_in_HSE06_MHz": -18.0, "axial_b_MHz": {"HSE06": 17.9, "DD-PBE0": 18.0, "r²SCAN": 16.8, "PBEsol": 12.8}, "principal_values_in_HSE06_MHz": [49.4, -4.73, -3.92], "axis_of_b_in_HSE06": "0.00 0.00 1.00", "quadrupole_coupling_eQVzz/h_MHz": {"HSE06": 4.39, "DD-PBE0": 4.42, "r²SCAN": 3.86, "PBEsol": 2.6}, "η_in_HSE06": 0.47}, {"nucleus": "¹⁴N", "count": 1, "place_Å": "-1.54 -1.52 0.00", "from_the_nearest_atom_with_the_most_spin_Å": 3.15, "neighbours": "2 Si at 1.71 Å and 1 Hg at 2.16 Å", "spin_on_each_atom": {"HSE06": 0.551, "DD-PBE0": 0.555, "r²SCAN": 0.472, "PBEsol": 0.359}, "spin_in_its_sphere_in_HSE06": {"s": 0.014, "p": 0.381}, "isotropic_a_MHz": {"HSE06": 9.02, "DD-PBE0": 8.74, "r²SCAN": 15.3, "PBEsol": 5.03}, "core's_part_of_a_in_HSE06_MHz": -14.1, "axial_b_MHz": {"HSE06": 14.1, "DD-PBE0": 14.2, "r²SCAN": 12.4, "PBEsol": 9.05}, "principal_values_in_HSE06_MHz": [37.3, -5.29, -4.97], "axis_of_b_in_HSE06": "0.11 0.99 0.00", "quadrupole_coupling_eQVzz/h_MHz": {"HSE06": 4.24, "DD-PBE0": 4.27, "r²SCAN": 3.68, "PBEsol": 2.9}, "η_in_HSE06": 0.64}, {"nucleus": "²⁹Si", "count": 1, "place_Å": "1.20 -3.12 0.00", "from_the_nearest_atom_with_the_most_spin_Å": 1.73, "neighbours": "4 N at 1.71 to 1.73 Å", "spin_on_each_atom": {"HSE06": 0.007, "DD-PBE0": 0.007, "r²SCAN": 0.004, "PBEsol": 0.008}, "spin_in_its_sphere_in_HSE06": {"s": -0.003, "p": -0.007, "d": 0.009}, "isotropic_a_MHz": {"HSE06": 13.7, "DD-PBE0": 13.7, "r²SCAN": 13.5, "PBEsol": 9.82}, "axial_b_MHz": {"HSE06": 0.15, "DD-PBE0": 0.15, "r²SCAN": 0.19, "PBEsol": 0.18}, "principal_values_in_HSE06_MHz": [14.0, 13.6, 13.5], "axis_of_b_in_HSE06": "-0.57 0.82 0.00"}, {"nucleus": "²⁹Si", "count": 1, "place_Å": "3.09 -0.54 -0.01", "from_the_nearest_atom_with_the_most_spin_Å": 1.73, "neighbours": "4 N at 1.72 to 1.73 Å", "spin_on_each_atom": {"HSE06": 0.0, "DD-PBE0": 0.0, "r²SCAN": -0.002, "PBEsol": 0.003}, "spin_in_its_sphere_in_HSE06": {"s": -0.003, "p": -0.008, "d": 0.006}, "isotropic_a_MHz": {"HSE06": 13.6, "DD-PBE0": 13.6, "r²SCAN": 13.0, "PBEsol": 8.72}, "axial_b_MHz": {"HSE06": -0.23, "DD-PBE0": -0.23, "r²SCAN": -0.18, "PBEsol": -0.32}, "principal_values_in_HSE06_MHz": [13.9, 13.9, 13.2], "axis_of_b_in_HSE06": "0.97 0.23 0.00"}, {"nucleus": "²⁹Si", "count": 2, "place_Å": "-2.28 -1.77 1.52", "from_the_nearest_atom_with_the_most_spin_Å": 4.19, "neighbours": "4 N at 1.71 to 1.74 Å", "spin_on_each_atom": {"HSE06": -0.001, "DD-PBE0": -0.001, "r²SCAN": -0.002, "PBEsol": 0.003}, "spin_in_its_sphere_in_HSE06": {"s": -0.003, "p": -0.006, "d": 0.005}, "isotropic_a_MHz": {"HSE06": 12.0, "DD-PBE0": 12.0, "r²SCAN": 10.9, "PBEsol": 6.9}, "axial_b_MHz": {"HSE06": -0.3, "DD-PBE0": -0.31, "r²SCAN": -0.23, "PBEsol": -0.29}, "principal_values_in_HSE06_MHz": [12.5, 12.1, 11.4], "axis_of_b_in_HSE06": "-0.34 0.24 0.91"}, {"nucleus": "¹⁴N", "count": 2, "place_Å": "-0.12 0.95 -1.80", "from_the_nearest_atom_with_the_most_spin_Å": 3.45, "neighbours": "2 Si at 1.65 to 1.67 Å and 1 Hg at 2.04 Å", "spin_on_each_atom": {"HSE06": 0.082, "DD-PBE0": 0.081, "r²SCAN": 0.094, "PBEsol": 0.103}, "spin_in_its_sphere_in_HSE06": {"s": 0.003, "p": 0.059}, "isotropic_a_MHz": {"HSE06": 2.08, "DD-PBE0": 2.05, "r²SCAN": 3.04, "PBEsol": 1.43}, "core's_part_of_a_in_HSE06_MHz": -2.19, "axial_b_MHz": {"HSE06": 2.2, "DD-PBE0": 2.18, "r²SCAN": 2.44, "PBEsol": 2.34}, "principal_values_in_HSE06_MHz": [6.48, -0.27, 0.03], "axis_of_b_in_HSE06": "-0.57 -0.49 0.66", "quadrupole_coupling_eQVzz/h_MHz": {"HSE06": -2.2, "DD-PBE0": -2.2, "r²SCAN": -2.04, "PBEsol": -1.72}, "η_in_HSE06": 0.72}, {"nucleus": "¹⁴N", "count": 2, "place_Å": "-2.46 -3.48 1.50", "from_the_nearest_atom_with_the_most_spin_Å": 4.79, "neighbours": "3 Si at 1.72 to 1.73 Å", "spin_on_each_atom": {"HSE06": 0.059, "DD-PBE0": 0.059, "r²SCAN": 0.063, "PBEsol": 0.06}, "spin_in_its_sphere_in_HSE06": {"s": 0.002, "p": 0.043}, "isotropic_a_MHz": {"HSE06": 2.36, "DD-PBE0": 2.37, "r²SCAN": 2.68, "PBEsol": 1.34}, "core's_part_of_a_in_HSE06_MHz": -1.61, "axial_b_MHz": {"HSE06": 1.71, "DD-PBE0": 1.69, "r²SCAN": 1.77, "PBEsol": 1.57}, "principal_values_in_HSE06_MHz": [5.77, 0.68, 0.64], "axis_of_b_in_HSE06": "-0.23 -0.52 0.82", "quadrupole_coupling_eQVzz/h_MHz": {"HSE06": -2.07, "DD-PBE0": -2.09, "r²SCAN": -1.99, "PBEsol": -1.83}, "η_in_HSE06": 0.1}], "agreement_between_methods": {"about": "Each is against HSE06. The overlap is 1 − Σ|s − s′|/Σ(|s| + |s′|) over all atoms, and is 1 where their spins are the same. The counts and the mean are over the shells above that have a principal value of 5 MHz or more in HSE06, and the mean is of the changes' sizes, in the principal value whose axis lies nearest to that of HSE06's largest. DD-PBE0 has nearly HSE06's share of exact exchange in this host, so their agreement is little test.", "DD-PBE0": {"overlap_of_the_atoms'_spins": 1.0, "shells_with_the_same_sign_of_a": "8 of 8", "same_strongest_shell": true, "mean_change_in_the_largest_principal_value_percent": 0}, "r²SCAN": {"overlap_of_the_atoms'_spins": 0.93, "shells_with_the_same_sign_of_a": "8 of 8", "same_strongest_shell": true, "mean_change_in_the_largest_principal_value_percent": 12}, "PBEsol": {"overlap_of_the_atoms'_spins": 0.82, "shells_with_the_same_sign_of_a": "8 of 8", "same_strongest_shell": true, "mean_change_in_the_largest_principal_value_percent": 32}}, "host_crystal": {"space_group": "P6_3/m", "primitive_cell_Å": ["0.0000 0.0000 -2.9061", "3.8027 -6.5865 0.0000", "-7.6055 0.0000 0.0000"], "supercell_matrix": [[0, 2, 1], [0, 1, -1], [-4, -1, 0]], "nearest_image_Å": 13.2}, "run_times": ["a rough start in PBEsol or PBEsol+U, an HSE06 relaxation, and the couplings in HSE06 and then in the three other methods, in VASP (168 atoms): 4,727 s on 16 vCPUs (AMD EPYC).", "a rough start in PBEsol or PBEsol+U and an HSE06 relaxation of the other state, in VASP (168 atoms): 3,228 s on 16 vCPUs (AMD EPYC)."]}